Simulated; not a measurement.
{"formula": "CsK4AuAs2", "space_group": "P6_3/mmc", "property": "Mössbauer parameters", "of": {"nucleus": "197Au"}, "method": {"name": "r²SCAN+rVV10", "program": "dft", "known_error": "Those of linear gold(I) were 11 to 38% too small, and those of square-planar gold(III) up to 1.9 mm/s off, most of all where the measured one is near zero."}, "notes": ["Spin–orbit coupling is left out, which can move the gradients at and beside Au. In our tests it moved some heavy elements' by next to nothing, and Bi's in Bi₂Se₃ by over half.", "The line was fitted to shifts from −1.47 to +2.45 mm/s, so one outside that range may be further off."], "caution": "The crystal's structure or ground state is in some doubt; see the notes after the results.", "structure": {"cell": {"a": 5.81, "c": 19.193}, "sites": [["Cs", "2c", "1/3", "2/3", 0.25], ["K", "4e", 0, 0, 0.1434], ["K", "4f", "1/3", "2/3", 0.0485], ["Au", "2d", "1/3", "2/3", 0.75], ["As", "4f", "1/3", "2/3", 0.6197]], "relaxed_in": "r²SCAN+rVV10", "starting_structure": "a calculated one, made by putting other elements into a structure from the Materials Project or the Crystallography Open Database and relaxing it with the learned potential PET-OMat"}, "values": {"sites": {"Au": {"isomer_shift_mm_per_s": null, "quadrupole_splitting_mm_per_s": -6.28, "Vzz_1e21_V_per_m2": -59.2, "asymmetry": 0, "Vzz_axis": "along c (towards a neighbouring As)"}}}, "ground_state": {"method": "r²SCAN+rVV10", "program": "dft", "energy_above_hull_meV_per_atom": 9, "magnetic_order": "none"}, "notes_on_the_results": {"notes": ["The parameters are for atoms at rest. Velocities are for the γ ray of 77.3 keV. The splitting has the sign of eQVzz, for the ground level's tabulated quadrupole moment Q of +547 mb (Stone, IAEA, INDC(NDS)-0833, 2021).", "At Au the isomer shift comes out as +4.69 mm/s.", "By Löwdin's projections in the DFT code, Au's d orbitals hold 9.66 electrons, and dxy + dx²−y² − (dxz + dyz)/2 − dz² is +0.15, with z along the axis of Vzz. These counts move charge from anions to cations, so they compare only between sites with like neighbours, and to about 0.03 electron. A positive imbalance makes Vzz more positive, but uneven p orbitals, which aren't counted, often outweigh it.", "The isomer shift is against a source in Pt, from the density at the nucleus by a straight line that is fitted to the measured shifts of 12 sites. It misses those by nearly a fifth of their range, so the shift isn't given as a value.", "The remaining notes are on the crystal's structure and ground state.", "At its size, the gap in r²SCAN+rVV10 is typically 20 to 40% too narrow, by our tests, and can be under half the real one."]}, "run_times": {"this_property": ["r²SCAN+rVV10 single point with electric field gradients (16 atoms, 98 k-points): 56 s on 4 vCPUs (Intel Xeon).", "r²SCAN+rVV10 single point (16 atoms, 98 k-points): 49 s on 4 vCPUs (Intel Xeon).", "Together these used 7.0 vCPU-minutes."]}}